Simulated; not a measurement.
{"formula": "LaPu2O6", "space_group": "Immm", "property": "magnetic ground state among collinear orders", "method": {"name": "r²SCAN", "program": "dft", "known_error": "On compounds of Ce, Yb and the actinides in our tests, it told rightly whether a magnet has a net moment or is an antiferromagnet in 29 of 41, and gave moments to 30 of 43 that have no magnetic order."}, "notes": ["The moments are spins alone, and a site's is that within a sphere whose radius is about 0.4 of its atom's shortest bond.", "A label such as O1 counts that element's sites, in the structure's order.", "The values with spin–orbit coupling rest on a further run, with no atom moved and the spins started along c. All the others leave it out. A small change in an actinide's spin doesn't show that the coupling matters little.", "A partly filled 5f shell has several states in r²SCAN, and a calculation can end in one that is up to 0.1 eV per atom above the lowest, with another gap and another ranking of the magnetic orders.", "The moments on plutonium are the spins alone, without the orbital moment, which opposes the spin and is usually as large or larger. The real moments on plutonium, and their order, may be quite different, or they may vanish.", "r²SCAN can give a metal moments that are too large, or that the real one lacks, and can choose the wrong order."], "caution": "Some of these results are doubtful; see the notes after them.", "values": {"magnetic_order": "antiferromagnetic", "kind_of_order_is_decided_in_this_method": true, "net_moment_μB_per_formula_unit": 0.0, "site_moments_μB": {"Pu": [3.29, -3.29], "O1": [0.11, -0.11, 0.04, -0.04], "O2": [0.09, -0.09, 0.02, -0.02]}, "with_spin_orbit": {"sizes_of_spin_moments_μB": {"Pu": 3.12}}, "without_it_on_the_same_k_points": {"sizes_of_spin_moments_μB": {"Pu": 3.29}}, "list_of_orders": [{"order": "parallel spins", "energy_meV_per_magnetic_atom": 0}, {"order": "the ground state's order (spins opposed in none of the Pu–Pu pairs at 3.83 Å, 1/3 at 3.85 Å, half at 5.43 Å and half at 5.49 Å)", "energy_meV_per_magnetic_atom": 5.2}, {"order": "spins opposed in all of the Pu–Pu pairs at 3.83 Å, none at 3.85 Å, all at 5.43 Å and none at 5.49 Å", "energy_meV_per_magnetic_atom": 9.9}, {"order": "spins opposed in none of the Pu–Pu pairs at 3.83 Å, 2/3 at 3.85 Å, all at 5.43 Å and none at 5.49 Å", "energy_meV_per_magnetic_atom": 19.5}]}, "structure": {"cell": {"a": 3.897, "b": 5.477, "c": 11.382}, "sites": [["La", "2a", 0, 0, 0], ["Pu", "4i", 0, 0, 0.3327], ["O", "4h", 0, 0.2277, 0.5], ["O", "8l", 0, 0.2619, 0.176]], "relaxed_in": "r²SCAN", "starting_structure": "a calculated one, made by putting other elements into a structure from the Materials Project or the Crystallography Open Database and relaxing it with the learned potential PET-OMat"}, "ground_state": {"method": "r²SCAN", "program": "dft", "energy_above_hull_meV_per_atom": 43}, "notes_on_the_results": {"notes": ["By their coarse meshes of k-points, the list's energies can be several meV off.", "Spins are parallel out to 3.81 Å, and opposed in 1/4 of the Pu–Pu pairs at 3.85 Å and in half at 3.90 Å. The spins form (110) layers 3.2 Å apart, two up and two down.", "This is the lowest state found from 11 collinear starts. The list's distances and energies, per Pu, are from rougher runs with fewer k-points, on the structure relaxed from parallel spins. With the two compared states relaxed and with the full k-points, this state lies 7.3 meV per Pu below parallel spins. The list leaves out further states, from +24 up.", "In its magnetic order, a distortion shifts atoms by up to 0.03 Å, which is averaged out in the structure that is given.", "r²SCAN puts the filled 5f levels of plutonium too high and the empty ones too low, which can close a gap. Such salts are usually insulators, so the real crystal may well have a gap.", "Spin–orbit coupling takes the ground state's density of states at the Fermi level from 0.07 to 0.29 per eV per atom."]}}